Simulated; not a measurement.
{"pair": "K–As", "atomic_numbers": [19, 33], "series": ["Short-range repulsion between K and another atom", "Short-range repulsion between As and another atom"], "about": "The energy of two neutral atoms as they're pushed together, over that of the separate atoms in the same method. It sets how an ion scatters and slows in plasma etching, sputtering and implantation. Each value is that of the lowest electronic state found with the nuclei at rest. A real collision can be too fast to stay in that state, and can eject electrons, and in a solid the neighbours change the last few eV.", "method": "All-electron calculations in PySCF, spin-unrestricted, with scalar relativity (spin-free X2C), Gaussian nuclei, density fitting and no spin–orbit coupling. The basis is Dyall's uncontracted all-electron triple-zeta one, to which we added even-tempered diffuse functions, and d and f functions in its gaps. It has no counterpoise correction. Of the functionals, r²SCAN is the main one, and only ωB97M-V has a term for dispersion.", "search": "At each distance r²SCAN searched the spins and the numbers of filled σ, π, δ and φ orbitals, in the like double-zeta basis, with real orbitals and the symmetry C2v. It moved one electron at a time, tried the neighbouring distances' configurations and orbitals, and tried opposite spins on the two atoms. The other methods ranked up to twelve of its configurations within 2 eV of its lowest, in that basis. Its own lowest few and each of theirs were then run in the triple-zeta basis, where each method gives its lowest. They all start from r²SCAN's orbitals, so they can miss a state that it puts higher or lacks, as where Hartree–Fock would part the two spins further, or slide into another of the same symmetry. No solution's stability was tested, so one may be a saddle point, and too high. For each free atom, up to eight within 2 eV were run in every method. A d-block atom was also run from every high-spin filling of its s and d orbitals, and of their hybrids. Under about 100 eV, Hartree–Fock then made a like search of its own for the pair, and gives the lower of its two results. MP2 and CCSD(T) weren't run on that search's states.", "correlated_methods": "CCSD(T) is unrestricted MP2 in the triple-zeta basis, plus the difference between CCSD(T) and MP2 in the double-zeta one, without its highest empty orbitals. For the pair it's the lowest over the configurations that are lowest in r²SCAN, ωB97M-V or MP2. A run with an amplitude over 0.6 has broken down, and isn't counted, for the pair or for an atom. CCSD(T) also needs the same Hartree–Fock determinant in both bases. So under 100 eV it isn't given where a jump in the difference between their MP2 correlation energies suggests otherwise, as at about 0.2% of points. MP2 and CCSD(T) correlate the outer 24 of the 52 electrons, and are given only at distances where a gap still lies between those and the rest. In MP2 tests of four heavy pairs that freeze shallow shells, that raised the repulsion by up to 4% at 20 to 110 eV, and by up to 16% at a few eV.", "formulas": "ZBL, Kr–C and Molière aren't calculations of this pair. They're the general screened Coulomb formulas that simulators of sputtering and implantation use, with the last two on Firsov's screening length, as in SDTrimSP's manual (Mutzke et al., report IPP 2019-02).", "numerical_checks": "A sample of 89 pairs was searched again, about twice as widely. Atoms with open d shells are the hardest to search, and there is one such atom in 39 of those pairs, and two in 14. Of the sample's 1845 distances, the second search was over 0.05 eV lower at 5 (at worst by 0.08 eV, for Mg–La at 2.2 Å, or 4% of its energy of 2.11 eV), and the first at 4 (at worst by 0.12 eV, for Br–Zr at 2 Å, or 7.1% of its energy of -1.67 eV). At 24 test geometries of 12 pairs, a much finer grid, exact integrals on the same density, and dropping fewer nearly dependent functions each moved r²SCAN's repulsion by at most 0.004 eV, and at most 0.7%.", "lab_check": "This sort of pair hasn't been checked against measurements, which we have only for pairs of noble gases. Pairs of noble gases missed our check against 26 curves of 14 pairs, which were fitted to the scattering of fast beams between 1954 and 1974, and mostly come from one review (Leonas, Sov. Phys. Usp. 15, 266 (1973)). At the middles of those curves, from 0.4 to 78 eV, r²SCAN's closest approach is off by a mean 5.4% (the mark was 5%, the signed mean is +3.7% and the worst 13%), CCSD(T)'s by 5.4% and the ZBL formula's by 9.7%. In its changes between pairs, of a mean 0.61 Å, r²SCAN is off by 21% (the mark was a third), with the right sign in 219 of the 222 over 0.1 Å.", "free_atoms_in_r²SCAN": {"K": {"spin": 1, "highest_filled_level_eV": -2.59}, "As": {"spin": 3, "highest_filled_level_eV": -6.31}}, "energies_eV": [{"distance_Å": 0.2, "r²SCAN": 11522.6, "LDA": 11500.0, "PBE0": 11518.7, "ωB97M-V": 11524.3, "Hartree–Fock": 11538.3, "ZBL": 11294.8, "Kr–C": 11284.3, "Molière": 10949.7}, {"distance_Å": 0.25, "r²SCAN": 7035.4, "LDA": 7017.9, "PBE0": 7032.4, "ωB97M-V": 7036.7, "Hartree–Fock": 7045.7, "ZBL": 6976.2, "Kr–C": 7045.1, "Molière": 6977.9}, {"distance_Å": 0.3, "r²SCAN": 4558.5, "LDA": 4544.3, "PBE0": 4556.3, "ωB97M-V": 4559.9, "Hartree–Fock": 4566.9, "ZBL": 4559.8, "Kr–C": 4654.1, "Molière": 4748.3}, {"distance_Å": 0.35, "r²SCAN": 3122.9, "LDA": 3110.6, "PBE0": 3121.0, "ωB97M-V": 3124.2, "Hartree–Fock": 3130.5, "ZBL": 3108.2, "Kr–C": 3199.9, "Molière": 3382.5}, {"distance_Å": 0.4, "r²SCAN": 2242.5, "LDA": 2231.7, "PBE0": 2241.1, "ωB97M-V": 2243.9, "Hartree–Fock": 2250.4, "MP2": 2247.5, "CCSD(T)": 2247.7, "ZBL": 2189.4, "Kr–C": 2267.7, "Molière": 2489.8}, {"distance_Å": 0.45, "r²SCAN": 1642.5, "LDA": 1632.8, "PBE0": 1641.8, "ωB97M-V": 1644.1, "Hartree–Fock": 1652.4, "MP2": 1648.1, "CCSD(T)": 1648.5, "ZBL": 1583.6, "Kr–C": 1646.3, "Molière": 1877.0}, {"distance_Å": 0.5, "r²SCAN": 1186.1, "LDA": 1178.7, "PBE0": 1185.5, "ωB97M-V": 1187.5, "Hartree–Fock": 1192.0, "MP2": 1188.6, "CCSD(T)": 1189.0, "ZBL": 1170.5, "Kr–C": 1219.3, "Molière": 1440.4}, {"distance_Å": 0.6, "r²SCAN": 650.9, "LDA": 645.7, "PBE0": 650.8, "ωB97M-V": 652.3, "Hartree–Fock": 655.6, "MP2": 652.1, "CCSD(T)": 652.5, "ZBL": 673.3, "Kr–C": 702.0, "Molière": 880.7}, {"distance_Å": 0.7, "r²SCAN": 392.1, "LDA": 388.0, "PBE0": 392.3, "ωB97M-V": 393.5, "Hartree–Fock": 397.0, "MP2": 393.2, "CCSD(T)": 393.7, "ZBL": 407.9, "Kr–C": 425.1, "Molière": 557.3}, {"distance_Å": 0.8, "r²SCAN": 253.6, "LDA": 250.1, "PBE0": 253.9, "ωB97M-V": 254.8, "Hartree–Fock": 258.8, "MP2": 254.6, "CCSD(T)": 255.2, "ZBL": 256.9, "Kr–C": 267.6, "Molière": 360.9}, {"distance_Å": 0.9, "r²SCAN": 168.4, "LDA": 165.0, "PBE0": 168.7, "ωB97M-V": 169.3, "Hartree–Fock": 174.4, "MP2": 169.0, "CCSD(T)": 169.8, "ZBL": 166.7, "Kr–C": 173.5, "Molière": 237.6}, {"distance_Å": 1.0, "r²SCAN": 112.0, "LDA": 109.1, "PBE0": 112.4, "ωB97M-V": 112.8, "Hartree–Fock": 117.9, "MP2": 112.6, "CCSD(T)": 113.4, "ZBL": 110.8, "Kr–C": 115.2, "Molière": 158.5}, {"distance_Å": 1.1, "r²SCAN": 74.11, "LDA": 71.57, "PBE0": 74.41, "ωB97M-V": 74.8, "Hartree–Fock": 79.43, "MP2": 74.69, "CCSD(T)": 75.34, "ZBL": 75.14, "Kr–C": 77.79, "Molière": 106.8}, {"distance_Å": 1.2, "r²SCAN": 48.88, "LDA": 46.69, "PBE0": 49.16, "ωB97M-V": 49.45, "Hartree–Fock": 53.61, "MP2": 49.47, "CCSD(T)": 49.98, "ZBL": 51.88, "Kr–C": 53.29, "Molière": 72.59}, {"distance_Å": 1.3, "r²SCAN": 32.35, "LDA": 30.44, "PBE0": 32.6, "ωB97M-V": 32.81, "Hartree–Fock": 36.57, "MP2": 32.95, "CCSD(T)": 33.34, "ZBL": 36.4, "Kr–C": 36.91, "Molière": 49.68}, {"distance_Å": 1.4, "r²SCAN": 21.57, "LDA": 19.89, "PBE0": 21.8, "ωB97M-V": 21.94, "Hartree–Fock": 25.38, "MP2": 22.19, "CCSD(T)": 22.48, "ZBL": 25.92, "Kr–C": 25.79, "Molière": 34.2}, {"distance_Å": 1.5, "r²SCAN": 14.54, "LDA": 13.03, "PBE0": 14.74, "ωB97M-V": 14.83, "Hartree–Fock": 18.02, "MP2": 15.16, "CCSD(T)": 15.37, "ZBL": 18.71, "Kr–C": 18.15, "Molière": 23.66}, {"distance_Å": 1.6, "r²SCAN": 9.913, "LDA": 8.538, "PBE0": 10.09, "ωB97M-V": 10.13, "Hartree–Fock": 13.11, "MP2": 10.52, "CCSD(T)": 10.65, "ZBL": 13.67, "Kr–C": 12.85, "Molière": 16.45}, {"distance_Å": 1.8, "r²SCAN": 4.762, "LDA": 3.588, "PBE0": 4.888, "ωB97M-V": 4.83, "Hartree–Fock": 7.462, "MP2": 5.302, "CCSD(T)": 5.312, "ZBL": 7.546, "Kr–C": 6.534, "Molière": 8.035}, {"distance_Å": 2.0, "r²SCAN": 2.381, "LDA": 1.364, "PBE0": 2.455, "ωB97M-V": 2.305, "Hartree–Fock": 4.646, "MP2": 2.823, "CCSD(T)": 2.728, "ZBL": 4.331, "Kr–C": 3.371, "Molière": 3.974}, {"distance_Å": 2.2, "r²SCAN": 0.81, "LDA": 0.209, "PBE0": 0.935, "ωB97M-V": 0.921, "Hartree–Fock": 2.513, "MP2": 1.308, "CCSD(T)": 1.262, "ZBL": 2.566, "Kr–C": 1.758, "Molière": 1.986}, {"distance_Å": 2.4, "r²SCAN": -0.265, "LDA": -0.716, "PBE0": -0.137, "ωB97M-V": -0.197, "Hartree–Fock": 1.177, "MP2": 0.184, "CCSD(T)": 0.111, "ZBL": 1.56, "Kr–C": 0.925, "Molière": 1.0}, {"distance_Å": 2.6, "r²SCAN": -0.789, "LDA": -1.213, "PBE0": -0.684, "ωB97M-V": -0.76, "Hartree–Fock": 0.483, "MP2": -0.386, "CCSD(T)": -0.472, "ZBL": 0.968, "Kr–C": 0.49, "Molière": 0.508}], "closest_approach": {"about": "The turning point of a head-on collision with that energy in the centre-of-mass frame, by interpolating each method's energies.", "values": [{"energy_eV": 1, "distance_Å": {"r²SCAN": 2.172, "LDA": 2.053, "PBE0": 2.19, "ωB97M-V": 2.187, "Hartree–Fock": 2.439, "MP2": 2.247, "CCSD(T)": 2.239, "ZBL": 2.586, "Kr–C": 2.376, "Molière": 2.4}, "formulas'_errors_in_%_of_r²SCAN's_distance": {"ZBL": 19.1, "Kr–C": 9.4, "Molière": 10.5}, "of_the_methods_but_Hartree–Fock": {"spread_in_%_of_r²SCAN's_distance": 8.9, "against_ZBL": "all stop the atoms closer together"}}, {"energy_eV": 3, "distance_Å": {"r²SCAN": 1.938, "LDA": 1.84, "PBE0": 1.945, "ωB97M-V": 1.931, "Hartree–Fock": 2.146, "MP2": 1.982, "CCSD(T)": 1.972, "ZBL": 2.139, "Kr–C": 2.036, "Molière": 2.081}, "formulas'_errors_in_%_of_r²SCAN's_distance": {"ZBL": 10.4, "Kr–C": 5.0, "Molière": 7.4}, "of_the_methods_but_Hartree–Fock": {"spread_in_%_of_r²SCAN's_distance": 7.3, "against_ZBL": "all stop the atoms closer together"}}, {"energy_eV": 10, "distance_Å": {"r²SCAN": 1.598, "LDA": 1.563, "PBE0": 1.603, "ωB97M-V": 1.603, "Hartree–Fock": 1.692, "MP2": 1.614, "CCSD(T)": 1.618, "ZBL": 1.703, "Kr–C": 1.674, "Molière": 1.738}, "formulas'_errors_in_%_of_r²SCAN's_distance": {"ZBL": 6.6, "Kr–C": 4.8, "Molière": 8.8}, "of_the_methods_but_Hartree–Fock": {"spread_in_%_of_r²SCAN's_distance": 3.5, "against_ZBL": "all stop the atoms closer together"}}, {"energy_eV": 30, "distance_Å": {"r²SCAN": 1.318, "LDA": 1.303, "PBE0": 1.32, "ωB97M-V": 1.322, "Hartree–Fock": 1.354, "MP2": 1.323, "CCSD(T)": 1.327, "ZBL": 1.356, "Kr–C": 1.358, "Molière": 1.435}, "formulas'_errors_in_%_of_r²SCAN's_distance": {"ZBL": 2.9, "Kr–C": 3.0, "Molière": 8.9}, "of_the_methods_but_Hartree–Fock": {"spread_in_%_of_r²SCAN's_distance": 1.8, "against_ZBL": "all stop the atoms closer together"}}, {"energy_eV": 100, "distance_Å": {"r²SCAN": 1.028, "LDA": 1.021, "PBE0": 1.028, "ωB97M-V": 1.03, "Hartree–Fock": 1.042, "MP2": 1.029, "CCSD(T)": 1.031, "ZBL": 1.026, "Kr–C": 1.036, "Molière": 1.117}, "formulas'_errors_in_%_of_r²SCAN's_distance": {"ZBL": -0.2, "Kr–C": 0.8, "Molière": 8.7}, "of_the_methods_but_Hartree–Fock": {"spread_in_%_of_r²SCAN's_distance": 1.0, "against_ZBL": "they disagree on the sign"}}, {"energy_eV": 300, "distance_Å": {"r²SCAN": 0.76, "LDA": 0.757, "PBE0": 0.761, "ωB97M-V": 0.761, "Hartree–Fock": 0.764, "MP2": 0.761, "CCSD(T)": 0.762, "ZBL": 0.766, "Kr–C": 0.775, "Molière": 0.844}, "formulas'_errors_in_%_of_r²SCAN's_distance": {"ZBL": 0.7, "Kr–C": 1.9, "Molière": 11.0}, "of_the_methods_but_Hartree–Fock": {"spread_in_%_of_r²SCAN's_distance": 0.5, "against_ZBL": "all stop the atoms closer together"}}, {"energy_eV": 1000, "distance_Å": {"r²SCAN": 0.527, "LDA": 0.526, "PBE0": 0.527, "ωB97M-V": 0.527, "Hartree–Fock": 0.528, "MP2": 0.527, "CCSD(T)": 0.527, "ZBL": 0.527, "Kr–C": 0.535, "Molière": 0.573}, "formulas'_errors_in_%_of_r²SCAN's_distance": {"ZBL": 0.1, "Kr–C": 1.4, "Molière": 8.8}, "of_the_methods_but_Hartree–Fock": {"spread_in_%_of_r²SCAN's_distance": 0.3, "against_ZBL": "they disagree on the sign"}}, {"energy_eV": 3000, "distance_Å": {"r²SCAN": 0.3558, "LDA": 0.3552, "PBE0": 0.3557, "ωB97M-V": 0.3558, "Hartree–Fock": 0.3561, "ZBL": 0.3549, "Kr–C": 0.3591, "Molière": 0.369}, "formulas'_errors_in_%_of_r²SCAN's_distance": {"ZBL": -0.2, "Kr–C": 0.9, "Molière": 3.7}, "of_the_methods_but_Hartree–Fock": {"spread_in_%_of_r²SCAN's_distance": 0.2, "against_ZBL": "all stop the atoms farther apart"}}]}, "momentum_transfer_cross_section": {"about": "The classical scattering integral of 1 − cos θ over the impact area, at that energy in the centre-of-mass frame, by our own quadrature. A calculated curve counts only where it's positive, so the pair's attraction is left out. The nuclear stopping is the energy that the moving atom loses to one at rest, integrated over the impact area, and so is that area times half its loss in a head-on collision. It's for the elements' mean masses, and leaves out electronic stopping.", "values": [{"energy_eV": 100, "area_Å²": {"r²SCAN": 3.89, "LDA": 3.84, "PBE0": 3.9, "ωB97M-V": 3.91, "Hartree–Fock": 4.01, "MP2": 3.9, "CCSD(T)": 3.92, "ZBL": 3.93, "Kr–C": 4.0, "Molière": 4.59}, "formulas'_errors_in_%_of_r²SCAN's_area": {"ZBL": 1.0, "Kr–C": 2.8, "Molière": 18.0}, "nuclear_stopping": {"K on As": {"energy_in_the_laboratory_eV": 152, "eV_Å²": {"r²SCAN": 267.0, "ZBL": 270.0}}, "As on K": {"energy_in_the_laboratory_eV": 292, "eV_Å²": {"r²SCAN": 511.0, "ZBL": 517.0}}}}, {"energy_eV": 300, "area_Å²": {"r²SCAN": 2.27, "LDA": 2.26, "PBE0": 2.28, "ωB97M-V": 2.28, "Hartree–Fock": 2.31, "MP2": 2.28, "CCSD(T)": 2.28, "ZBL": 2.26, "Kr–C": 2.32, "Molière": 2.74}, "formulas'_errors_in_%_of_r²SCAN's_area": {"ZBL": -0.6, "Kr–C": 1.8, "Molière": 20.3}, "nuclear_stopping": {"K on As": {"energy_in_the_laboratory_eV": 457, "eV_Å²": {"r²SCAN": 468.0, "ZBL": 465.0}}, "As on K": {"energy_in_the_laboratory_eV": 875, "eV_Å²": {"r²SCAN": 897.0, "ZBL": 892.0}}}}, {"energy_eV": 1000, "area_Å²": {"r²SCAN": 1.11, "LDA": 1.1, "PBE0": 1.11, "ωB97M-V": 1.11, "Hartree–Fock": 1.11, "MP2": 1.11, "CCSD(T)": 1.11, "ZBL": 1.12, "Kr–C": 1.15, "Molière": 1.36}, "formulas'_errors_in_%_of_r²SCAN's_area": {"ZBL": 1.5, "Kr–C": 4.3, "Molière": 22.5}, "nuclear_stopping": {"K on As": {"energy_in_the_laboratory_eV": 1522, "eV_Å²": {"r²SCAN": 759.0, "ZBL": 770.0}}, "As on K": {"energy_in_the_laboratory_eV": 2916, "eV_Å²": {"r²SCAN": 1450.0, "ZBL": 1480.0}}}}, {"energy_eV": 3000, "area_Å²": {"r²SCAN": 0.543, "LDA": 0.541, "PBE0": 0.543, "ωB97M-V": 0.543, "Hartree–Fock": 0.544, "ZBL": 0.535, "Kr–C": 0.55, "Molière": 0.609}, "formulas'_errors_in_%_of_r²SCAN's_area": {"ZBL": -1.4, "Kr–C": 1.3, "Molière": 12.2}, "nuclear_stopping": {"K on As": {"energy_in_the_laboratory_eV": 4566, "eV_Å²": {"r²SCAN": 1120.0, "ZBL": 1100.0}}, "As on K": {"energy_in_the_laboratory_eV": 8749, "eV_Å²": {"r²SCAN": 2140.0, "ZBL": 2110.0}}}}]}, "electronic_states": {"about": "In r²SCAN. The screening is the energy as a share of the bare nuclei's repulsion. The spin is the excess of electrons with one spin over those with the other, or 2S. Where S² is well over S(S + 1), the determinant mixes several spin states, and its spin needn't be the true ground state's. Other methods' spins are given where their lowest configuration's differs. A dipole is positive if the second atom's end is. The next configuration's energy is over the lowest's, and is given only where one that was run lies within 1 eV. It has to differ in its numbers of σ, π, δ or φ electrons, or of doubly filled orbitals.", "values": [{"distance_Å": 0.2, "screening": 0.255, "electrons": "21 σ, 24 π, 7 δ", "spin": 2, "S²": 2.0, "highest_filled_level_eV": -4.27, "dipole_D": -0.15, "next_configuration_eV": 0.96, "starts_tried": 16}, {"distance_Å": 0.25, "screening": 0.195, "electrons": "22 σ, 24 π, 6 δ", "spin": 2, "S²": 2.01, "highest_filled_level_eV": -4.74, "dipole_D": -0.55, "next_configuration_eV": 0.15, "starts_tried": 17}, {"distance_Å": 0.3, "screening": 0.151, "electrons": "22 σ, 24 π, 6 δ", "spin": 2, "S²": 2.01, "highest_filled_level_eV": -5.4, "dipole_D": -2.62, "next_configuration_eV": 0.94, "starts_tried": 18}, {"distance_Å": 0.35, "screening": 0.121, "electrons": "22 σ, 24 π, 6 δ", "spin": 2, "S²": 2.01, "highest_filled_level_eV": -5.55, "dipole_D": -3.79, "next_configuration_eV": 0.94, "starts_tried": 16}, {"distance_Å": 0.4, "screening": 0.0994, "electrons": "22 σ, 24 π, 6 δ", "spin": 2, "S²": 2.01, "highest_filled_level_eV": -4.75, "dipole_D": -4.52, "starts_tried": 21}, {"distance_Å": 0.45, "screening": 0.0819, "electrons": "22 σ, 24 π, 6 δ", "spin": 2, "S²": 2.01, "highest_filled_level_eV": -3.77, "dipole_D": -5.55, "next_configuration_eV": 0.39, "starts_tried": 22}, {"distance_Å": 0.5, "screening": 0.0657, "electrons": "24 σ, 22 π, 6 δ", "spin": 4, "S²": 6.01, "highest_filled_level_eV": -3.76, "dipole_D": -0.96, "next_configuration_eV": 0.83, "starts_tried": 19}, {"distance_Å": 0.6, "screening": 0.0433, "electrons": "24 σ, 22 π, 6 δ", "spin": 4, "S²": 6.01, "highest_filled_level_eV": -3.64, "dipole_D": -1.72, "starts_tried": 19}, {"distance_Å": 0.7, "screening": 0.0304, "electrons": "24 σ, 22 π, 6 δ", "spin": 4, "S²": 6.01, "highest_filled_level_eV": -3.34, "dipole_D": -1.86, "next_configuration_eV": 0.94, "starts_tried": 17}, {"distance_Å": 0.8, "screening": 0.0225, "electrons": "24 σ, 23 π, 5 δ", "spin": 2, "S²": 2.01, "highest_filled_level_eV": -3.22, "dipole_D": -3.36, "spin_in_other_methods": {"Hartree–Fock": 4, "MP2": 0, "CCSD(T)": 0}, "next_configuration_eV": 0.1, "starts_tried": 20}, {"distance_Å": 0.9, "screening": 0.0168, "electrons": "24 σ, 24 π, 4 δ", "spin": 0, "S²": 0.0, "highest_filled_level_eV": -3.86, "dipole_D": -4.35, "starts_tried": 15}, {"distance_Å": 1.0, "screening": 0.0124, "electrons": "24 σ, 24 π, 4 δ", "spin": 0, "S²": 0.0, "highest_filled_level_eV": -3.89, "dipole_D": -4.53, "starts_tried": 14}, {"distance_Å": 1.1, "screening": 0.00903, "electrons": "24 σ, 24 π, 4 δ", "spin": 0, "S²": 0.0, "highest_filled_level_eV": -3.93, "dipole_D": -4.76, "starts_tried": 10}, {"distance_Å": 1.2, "screening": 0.0065, "electrons": "24 σ, 24 π, 4 δ", "spin": 0, "S²": 0.0, "highest_filled_level_eV": -3.98, "dipole_D": -4.99, "starts_tried": 7}, {"distance_Å": 1.3, "screening": 0.00466, "electrons": "24 σ, 24 π, 4 δ", "spin": 0, "S²": 0.0, "highest_filled_level_eV": -4.02, "dipole_D": -5.21, "starts_tried": 7}, {"distance_Å": 1.4, "screening": 0.00335, "electrons": "24 σ, 24 π, 4 δ", "spin": 0, "S²": 0.0, "highest_filled_level_eV": -4.04, "dipole_D": -5.42, "starts_tried": 7}, {"distance_Å": 1.5, "screening": 0.00242, "electrons": "24 σ, 24 π, 4 δ", "spin": 0, "S²": 0.0, "highest_filled_level_eV": -4.03, "dipole_D": -5.61, "starts_tried": 7}, {"distance_Å": 1.6, "screening": 0.00176, "electrons": "24 σ, 24 π, 4 δ", "spin": 0, "S²": 0.0, "highest_filled_level_eV": -4.01, "dipole_D": -5.78, "starts_tried": 7}, {"distance_Å": 1.8, "screening": 0.000949, "electrons": "24 σ, 24 π, 4 δ", "spin": 0, "S²": 0.0, "highest_filled_level_eV": -3.93, "dipole_D": -6.13, "starts_tried": 7}, {"distance_Å": 2.0, "screening": 0.000527, "electrons": "24 σ, 24 π, 4 δ", "spin": 0, "S²": 0.0, "highest_filled_level_eV": -3.82, "dipole_D": -6.56, "next_configuration_eV": 0.42, "starts_tried": 9}, {"distance_Å": 2.2, "screening": 0.000197, "electrons": "25 σ, 23 π, 4 δ", "spin": 2, "S²": 2.01, "highest_filled_level_eV": -3.38, "dipole_D": -7.18, "next_configuration_eV": 0.45, "starts_tried": 17}, {"distance_Å": 2.4, "screening": -7.06e-05, "electrons": "25 σ, 23 π, 4 δ", "spin": 2, "S²": 2.01, "highest_filled_level_eV": -3.15, "dipole_D": -7.98, "next_configuration_eV": 0.4, "starts_tried": 17}, {"distance_Å": 2.6, "screening": -0.000227, "electrons": "25 σ, 23 π, 4 δ", "spin": 2, "S²": 2.01, "highest_filled_level_eV": -2.96, "dipole_D": -8.76, "next_configuration_eV": 0.06, "starts_tried": 18}]}, "convergence_with_the_basis": [{"distance_Å": 0.35, "r²SCAN_eV": {"double_zeta": 3152.7, "triple_zeta": 3122.9, "quadruple_zeta": 3119.8}, "triple_over_quadruple_in_%": 0.1}, {"distance_Å": 0.8, "r²SCAN_eV": {"double_zeta": 256.9, "triple_zeta": 253.6, "quadruple_zeta": 253.1}, "triple_over_quadruple_in_%": 0.2}, {"distance_Å": 1.3, "r²SCAN_eV": {"double_zeta": 32.77, "triple_zeta": 32.35, "quadruple_zeta": 32.23}, "triple_over_quadruple_in_%": 0.4}, {"distance_Å": 2.0, "r²SCAN_eV": {"double_zeta": 2.408, "triple_zeta": 2.381, "quadruple_zeta": 2.357}, "triple_over_quadruple_in_%": 1.0}], "against_VASP": {"about": "How close VASP's PAW files can come. These are other runs than those above: r²SCAN without spin and with Fermi smearing of 0.3 eV, for the pair and its atoms, so that both codes treat spin and occupations alike. The values are free energies. VASP had its PBE-made files, a cubic box of 11 Å and the stated cutoff. Its error is against PySCF with all electrons, and includes those of its frozen cores, its overlapping spheres, its cutoff and its box, and that of PySCF's basis. The box's reached 3.5% in tests with Cs, at 3 eV. VASP's error is given as a percentage only where the all-electron repulsion is over 3 eV. A null is a run that didn't converge or finish, as VASP's may not where its spheres overlap far.", "values": [{"distance_Å": 0.8, "all_electrons_eV": 252.4, "VASP_eV": {"K_pv and As at 400 eV": 115.3, "K_sv and As_d at 400 eV": 361.8, "K_sv_GW and As_sv_GW at 900 eV": 303.9}, "error_in_%": {"K_pv and As at 400 eV": -54.3, "K_sv and As_d at 400 eV": 43.3, "K_sv_GW and As_sv_GW at 900 eV": 20.4}}, {"distance_Å": 0.9, "all_electrons_eV": 167.4, "VASP_eV": {"K_pv and As at 400 eV": 76.01, "K_sv and As_d at 400 eV": 222.6, "K_sv_GW and As_sv_GW at 900 eV": 184.6}, "error_in_%": {"K_pv and As at 400 eV": -54.6, "K_sv and As_d at 400 eV": 33.0, "K_sv_GW and As_sv_GW at 900 eV": 10.3}}, {"distance_Å": 1.0, "all_electrons_eV": 111.1, "VASP_eV": {"K_pv and As at 400 eV": 50.68, "K_sv and As_d at 400 eV": 136.9, "K_sv_GW and As_sv_GW at 900 eV": 114.8}, "error_in_%": {"K_pv and As at 400 eV": -54.4, "K_sv and As_d at 400 eV": 23.2, "K_sv_GW and As_sv_GW at 900 eV": 3.3}}, {"distance_Å": 1.1, "all_electrons_eV": 73.2, "VASP_eV": {"K_pv and As at 400 eV": 34.72, "K_sv and As_d at 400 eV": 84.43, "K_sv_GW and As_sv_GW at 900 eV": 72.95}, "error_in_%": {"K_pv and As at 400 eV": -52.6, "K_sv and As_d at 400 eV": 15.3, "K_sv_GW and As_sv_GW at 900 eV": -0.3}}, {"distance_Å": 1.2, "all_electrons_eV": 47.98, "VASP_eV": {"K_pv and As at 400 eV": 24.77, "K_sv and As_d at 400 eV": 52.35, "K_sv_GW and As_sv_GW at 900 eV": 47.17}, "error_in_%": {"K_pv and As at 400 eV": -48.4, "K_sv and As_d at 400 eV": 9.1, "K_sv_GW and As_sv_GW at 900 eV": -1.7}}, {"distance_Å": 1.3, "all_electrons_eV": 31.44, "VASP_eV": {"K_pv and As at 400 eV": 18.45, "K_sv and As_d at 400 eV": 32.8, "K_sv_GW and As_sv_GW at 900 eV": 30.91}, "error_in_%": {"K_pv and As at 400 eV": -41.3, "K_sv and As_d at 400 eV": 4.3, "K_sv_GW and As_sv_GW at 900 eV": -1.7}}, {"distance_Å": 1.4, "all_electrons_eV": 20.67, "VASP_eV": {"K_pv and As at 400 eV": 14.12, "K_sv and As_d at 400 eV": 20.94, "K_sv_GW and As_sv_GW at 900 eV": 20.44}, "error_in_%": {"K_pv and As at 400 eV": -31.7, "K_sv and As_d at 400 eV": 1.3, "K_sv_GW and As_sv_GW at 900 eV": -1.1}}, {"distance_Å": 1.5, "all_electrons_eV": 13.63, "VASP_eV": {"K_pv and As at 400 eV": 10.87, "K_sv and As_d at 400 eV": 13.69, "K_sv_GW and As_sv_GW at 900 eV": 13.58}, "error_in_%": {"K_pv and As at 400 eV": -20.2, "K_sv and As_d at 400 eV": 0.4, "K_sv_GW and As_sv_GW at 900 eV": -0.4}}, {"distance_Å": 1.6, "all_electrons_eV": 9.003, "VASP_eV": {"K_pv and As at 400 eV": 8.25, "K_sv and As_d at 400 eV": 9.113, "K_sv_GW and As_sv_GW at 900 eV": 9.02}, "error_in_%": {"K_pv and As at 400 eV": -8.4, "K_sv and As_d at 400 eV": 1.2, "K_sv_GW and As_sv_GW at 900 eV": 0.2}}, {"distance_Å": 1.8, "all_electrons_eV": 3.83, "VASP_eV": {"K_pv and As at 400 eV": 4.322, "K_sv and As_d at 400 eV": 4.024, "K_sv_GW and As_sv_GW at 900 eV": 3.874}, "error_in_%": {"K_pv and As at 400 eV": 12.8, "K_sv and As_d at 400 eV": 5.0, "K_sv_GW and As_sv_GW at 900 eV": 1.1}}, {"distance_Å": 2.0, "all_electrons_eV": 1.316, "VASP_eV": {"K_pv and As at 400 eV": 1.77, "K_sv and As_d at 400 eV": 1.457, "K_sv_GW and As_sv_GW at 900 eV": 1.368}}, {"distance_Å": 2.2, "all_electrons_eV": -0.166, "VASP_eV": {"K_pv and As at 400 eV": 0.116, "K_sv and As_d at 400 eV": -0.068, "K_sv_GW and As_sv_GW at 900 eV": -0.114}}]}, "run_times": ["a free atom's levels in PySCF, in r²SCAN and then Hartree–Fock, to choose its frozen core, 2 runs (1 atoms): 3 s each on 16 vCPUs (AMD EPYC, Intel Xeon).", "all-electron runs of a free atom in PySCF: a search of its configurations in r²SCAN, and then LDA, PBE0, ωB97M-V, Hartree–Fock, MP2 and CCSD(T), 2 runs (1 atoms): 12 to 27 s each on 16 vCPUs (AMD EPYC, Intel Xeon).", "all-electron runs of the pair at each distance in PySCF: a search of its configurations in r²SCAN, and then LDA, PBE0, ωB97M-V, Hartree–Fock, MP2 and CCSD(T) (2 atoms): 1,324 s on 32 vCPUs (Intel Xeon).", "a search of the pair's configurations, in all-electron Hartree–Fock in PySCF (2 atoms): 463 s on 16 vCPUs (AMD EPYC).", "all-electron r²SCAN single points without spin in PySCF, of the pair and its atoms (2 atoms): 76 s on 16 vCPUs (AMD EPYC)."]}